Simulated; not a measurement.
{"formula": "Sr2AlTiS5", "space_group": "Cmc2_1", "property": "relaxed structure and formation energy", "method": {"name": "r²SCAN", "program": "dft", "known_error": "On compounds other than oxides and halides in our tests, it missed measured formation enthalpies by 0.06 eV per atom and volumes by 1.6% on average. Its competing phases and elements may have used any of our builds. Put on one zero, their energies agreed within 0.13 meV per atom in nine of ten, but about one magnetic run in fifty ended in another state."}, "notes": ["A learned potential took the relaxation's first steps, and DFT finished it. No distortion of lower symmetry was looked for, except any that an order of spins or orbitals brings, so the crystal may be unstable against one.", "The hull is built from a list of measured and predicted phases of these elements, in the same method. Most of those were relaxed by a learned potential and then loosely by DFT, which in a few left the potential's cell as it was.", "In our tests the cohesive energies of 22 transition metals missed by 0.4 eV per atom on average, and a compound carries its elements' errors in proportion.", "A label such as Sr1 counts that element's sites, in the structure's order.", "Our list of phases has no other structure of this formula, so none was compared.", "r²SCAN can choose the wrong magnetic order, or give one to a crystal that really has none."], "caution": "Some of these results are doubtful; see the notes after them.", "values": {"formation_energy_eV_per_atom": -1.899, "energy_above_hull_meV_per_atom": 40, "cohesive_energy_eV_per_atom": 4.86, "band_gap_eV": 0.68, "gap_is_direct": false, "least_direct_gap_eV": 0.69, "density_g_per_cm3": 3.39, "volume_Å3_per_atom": 22.33, "magnetic_order": "antiferromagnetic", "kind_of_order_is_decided_in_this_method": true, "net_moment_μB_per_formula_unit": 0.0, "dimensions_of_bonding": 3, "is_polar": true, "nearest_neighbours_Å": {"Al–S": 2.2, "Ti–S": 2.35, "Sr–S": 2.98}, "neighbours": {"Sr1": "8 S at 2.98 to 3.45 Å", "Sr2": "8 S (7 at 3.00 to 3.16 and 1 at 3.59 Å) [1 more S at 4.21 Å]", "Al": "4 S (1 at 2.20, 1 at 2.27 and 2 at 2.30 Å) [AlS₄ tetrahedron, angles 102 to 115°]", "Ti": "6 S at 2.35 to 2.74 Å [TiS₆ octahedron, uneven bonds, angles 81 to 101°]", "S1": "2 Al at 2.30 Å (114° apart), 1 Ti at 2.74 Å and 2 Sr at 3.45 and 3.59 Å", "S2": "2 Ti at 2.49 Å (101° apart) and 3 Sr at 3.00 Å", "S3": "1 Al at 2.27 Å, 2 Ti at 2.64 Å and 3 Sr (1 at 3.16 and 2 at 3.28 Å)", "S4": "1 Ti at 2.35 Å and 4 Sr (2 at 2.98 and 2 at 3.05 Å)", "S5": "1 Al at 2.20 Å and 4 Sr (2 at 3.00 and 2 at 3.03 Å)"}, "shortest_distances_of_other_pairs_Å": {"Al–Ti": 3.39, "Sr–Al": 3.73, "Sr–Ti": 3.75, "Sr–Sr": 3.86, "Al–Al": 3.86, "Ti–Ti": 3.86}, "lowest_mixture_of_other_formulas": [{"formula": "SrAl2S4", "space_group": "Fddd", "share_of_atoms": 0.389, "formation_energy_eV_per_atom": -1.702, "structure_is_from": "the Materials Project"}, {"formula": "SrS", "space_group": "Fm-3m", "share_of_atoms": 0.333, "formation_energy_eV_per_atom": -2.464, "structure_is_from": "the Materials Project"}, {"formula": "Ti2S3", "space_group": "Cc", "share_of_atoms": 0.278, "formation_energy_eV_per_atom": -1.641, "structure_is_by_analogy": true}], "energy_above_that_mixture_meV_per_atom": 40}, "structure": {"cell": {"a": 3.864, "b": 17.115, "c": 12.154}, "sites": [["Sr", "4a", 0, 0.1187, 0], ["Sr", "4a", 0, 0.1325, 0.3742], ["Al", "4a", 0, 0.4366, 0.249], ["Ti", "4a", 0, 0.2134, 0.6607], ["S", "4a", 0, 0.0535, 0.6474], ["S", "4a", 0, 0.2923, 0.0311], ["S", "4a", 0, 0.3104, 0.3056], ["S", "4a", 0, 0.35, 0.6819], ["S", "4a", 0, 0.5003, 0.4059]], "relaxed_in": "r²SCAN", "before_relaxation": {"source": "a calculated one from the Alexandria database", "space_group": "Cmc2_1", "cell": {"a": 3.828, "b": 17.253, "c": 12.267}, "sites": [["Sr", "4a", 0, 0.1191, 0], ["Sr", "4a", 0, 0.1307, 0.3698], ["Al", "4a", 0, 0.4354, 0.2462], ["Ti", "4a", 0, 0.2135, 0.6563], ["S", "4a", 0, 0.0542, 0.643], ["S", "4a", 0, 0.2923, 0.0266], ["S", "4a", 0, 0.3089, 0.3003], ["S", "4a", 0, 0.3502, 0.6802], ["S", "4a", 0, 0.4986, 0.4032]]}}, "notes_on_the_results": {"notes": ["Through its 8 S, Sr1 shares faces with 3 Sr, edges with 3 Sr, 2 Al and 3 Ti, and corners with 4 Sr, 2 Al and 3 Ti. Through its 8 S, Sr2 shares faces with 3 Sr and 1 Ti, edges with 3 Sr and 2 Ti, and corners with 4 Sr, 5 Al and 2 Ti. Through its 4 S, Al shares edges with 2 Sr and 2 Ti, and corners with 7 Sr and 2 Al (Al–S–Al 114°). Through its 6 S, Ti shares a face with 1 Sr, edges with 5 Sr, 2 Al and 2 Ti, and corners with 5 Sr.", "The formation energy is relative to fcc Sr (ferromagnetic in r²SCAN, unlike the real metal; the moments lower that metal by about 8 meV per Sr atom), fcc Al, ω-Ti (lower in r²SCAN than its usual form) and orthorhombic S₈.", "The band gap is indirect, from a point near k = (0.37, 0.02, 0.05) to the zone-boundary point k = (0.5, 0.5, 0.5). The least direct gap lies at a point near k = (0.44, 1, 0.5). Here k is in the reciprocal axes of the conventional cell.", "Without a U, the gap in r²SCAN of a compound with moments on an open d shell can be several times too narrow."]}, "run_times": {"relaxation_and_ground_state": ["The learned potential PET-MAD, first guess at the structure, which DFT may not use (18 atoms): 17 s on 4 vCPUs (AMD EPYC).", "r²SCAN single point, 2 runs (18 atoms): 17 s (81 k-points, light settings) and 42 s (24 k-points, spin-polarised) on 4 vCPUs (AMD EPYC).", "r²SCAN single point, 14 runs (spin-polarised): from 14 s (18 atoms, 80 k-points, light settings) to 44 s (36 atoms, 40 k-points, light settings) on 16 vCPUs, summing to 6.4 min.", "r²SCAN relaxation, 2 runs (spin-polarised): 38 s (18 atoms, 81 k-points, 6 steps) and 49 s (36 atoms, 24 k-points, 7 steps) on 16 vCPUs (AMD EPYC).", "r²SCAN single point with band energies, 2 runs (18 atoms, 144 k-points, spin-polarised): 55 s (bands at 61 k-points) and 78 s (bands at 141 k-points) on 16 vCPUs (AMD EPYC).", "Together these used 2.8 vCPU-hours."]}}